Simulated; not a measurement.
{"formula": "Hf3Ni2Si4", "space_group": "C2/m", "property": "electric field gradients and quadrupole couplings", "method": {"name": "r²SCAN", "program": "our DFT code", "known_error": "In our tests on 74 crystals, 83 quadrupole couplings of various elements lay typically 10% from the measured ones, and within 25% four times in five, though small ones can be far off."}, "notes": ["The gradients are for atoms at rest. Vzz is the tensor's principal value of largest size. A coupling is the size of eQVzz/h, for the isotope's tabulated quadrupole moment Q (Stone, IAEA, INDC(NDS)-0833, 2021). A site's number counts its element's sites in the structure's order.", "Spin–orbit coupling is left out, which can move the gradients at and beside Hf. In our tests it moved some heavy elements' by next to nothing, and Bi's in Bi₂Se₃ by over half.", "The gradient at Ni is less sure than the known error says. In our repeats of gradients over 0.3 × 10²¹ V/m² that passed our other checks, our DFT code's and VASP's sizes differed by over a quarter at 17 of 48 sites of Ni and 12 of 44 of Ir, against 4% of all others."], "caution": "Some of these results are doubtful; see the notes after them.", "structure": {"cell": {"a": 9.555, "b": 3.907, "c": 7.592, "beta": 109.04}, "sites": [["Hf", "2a", 0, 0, 0], ["Hf", "4i", 0.3702, 0, 0.3068], ["Ni", "4i", 0.3331, 0, 0.6699], ["Si", "4i", 0.0957, 0, 0.4173], ["Si", "4i", 0.28, 0, 0.9314]], "relaxed_in": "r²SCAN", "starting_structure": "a calculated one from the Alexandria database"}, "values": {"sites": {"Hf1": {"Vzz_1e21_V_per_m2": -7.6, "asymmetry": 0.31, "Vzz_axis": "towards a neighbouring Si", "isotope": "177Hf", "quadrupole_coupling_size_MHz": 619, "highest_NQR_line_MHz": 131}, "Hf2": {"Vzz_1e21_V_per_m2": -8.96, "asymmetry": 0.89, "Vzz_axis": "at 38° to its shortest bond (to Si)", "isotope": "177Hf", "quadrupole_coupling_size_MHz": 730, "highest_NQR_line_MHz": 143}, "Ni": {"Vzz_1e21_V_per_m2": 2.15, "asymmetry": 0.77, "isotope": "61Ni", "quadrupole_coupling_size_MHz": 8.44, "highest_NQR_line_MHz": 4.62}, "Si1": {"Vzz_1e21_V_per_m2": -3.62, "asymmetry": 0.74}, "Si2": {"Vzz_1e21_V_per_m2": -2.83, "asymmetry": 0.63}}}, "ground_state": {"method": "r²SCAN", "program": "our DFT code", "energy_above_hull_meV_per_atom": 26, "magnetic_order": "none"}, "notes_on_the_results": {"notes": ["At Ni, Si1 and Si2, a coarser mesh of k-points may change the gradient by up to a quarter, or by 0.04 × 10²¹ V/m² where it is small.", "Where the asymmetry is near 1, Vzz's sign and axis say little."]}, "run_times": {"this_property": ["Our DFT code, r²SCAN single point with electric field gradients, 2 runs (9 atoms): 23 s (1,512 k-points) and 47 s (3,240 k-points) on 16 vCPUs (AMD EPYC)."]}}